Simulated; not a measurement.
{"formula": "LiHoS2", "space_group": "R-3m", "property": "effective masses", "method": {"name": "r²SCAN without spin–orbit coupling or phonons, as the bare bands' conductivity masses, averaged over each edge's carriers at 300 K", "program": "Our DFT code and BoltzTraP2 26.3.1", "known_error": "We have no test with 4f electrons in the core, and in our tests against HSE06 with spin–orbit coupling, r²SCAN's mean masses were 8% off for the electrons of 12 semiconductors and 13% off for the holes of nine, which were mostly too light."}, "notes": ["A carrier's mass is the harmonic mean over directions.", "The distance to the next band is the least at one k-point, among the states within 0.1 eV of the edge.", "Real 4f levels, which are left out, can lie within the gap, and then take the place of a band edge.", "Coordinates of k are in the reciprocal axes of the conventional cell.", "The remaining notes are on the crystal's structure and ground state.", "Ho is calculated as trivalent, with its 4f electrons held in the core, so their moment and levels are left out. Its PAW file is pslibrary's, regenerated with an added f projector that was set by agreement with VASP.", "The gap in r²SCAN is usually too narrow, but the 4f levels that are left out, above all Pr's and Tb's, can really lie inside a wide gap, and make the real one narrower still."], "caution": "The crystal's structure or ground state is in some doubt; see the notes after the results.", "structure": {"cell": {"a": 3.883, "c": 18.489}, "sites": [["Li", "3a", 0, 0, 0], ["Ho", "3b", 0, 0, 0.5], ["S", "6c", 0, 0, 0.2495]], "relaxed_in": "r²SCAN", "starting_structure": "a calculated one from the Materials Project"}, "values": {"electron_mass_mₑ": 0.47, "electron_masses_by_direction_mₑ": {"in the ab plane": 0.43, "along c": 0.55}, "electron_density_of_states_mass_mₑ": 1.2, "effective_density_of_conduction_states_at_300_K_per_cm3": 3.2e+19, "conduction_bottom_at": "zone-boundary point k = (0, 0.5, 1)", "distance_to_the_next_conduction_band_eV": 2.92, "hole_mass_mₑ": 0.96, "hole_masses_by_direction_mₑ": {"in the ab plane": 2.2, "along c": 0.45}, "hole_density_of_states_mass_mₑ": 2.8, "effective_density_of_valence_states_at_300_K_per_cm3": 1.2e+20, "valence_top_at": "near k = (0.04, 0.03, 0)", "distance_to_the_next_valence_band_eV": 0.05}, "ground_state": {"method": "r²SCAN", "program": "our DFT code", "energy_above_hull_meV_per_atom": 0, "magnetic_order_without_4f_moments": "none"}, "notes_on_the_results": {"notes": ["The remaining notes are on the crystal's structure and ground state.", "Learned potentials relaxed some other structures of this formula and put them higher, and DFT didn't calculate them, so one may still be lower."]}, "run_times": {"this_property": ["Our DFT code, r²SCAN single point with band energies, 6 runs (4 atoms, 108 k-points): from 4 s (bands at 1 k-point) to 9 s (bands at 320 k-points) on 4 vCPUs (AMD EPYC), summing to 39 s.", "BoltzTraP2, band interpolation and Boltzmann transport (4 atoms, 4 bands, 604 irreducible k-points): 8 s on 4 vCPUs (AMD EPYC).", "Together these used 3.1 vCPU-minutes."]}}